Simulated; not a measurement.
{"formula": "Ag3SiSe4", "space_group": "I-42m", "property": "relaxed structure and formation energy", "method": {"name": "r²SCAN+rVV10", "program": "dft"}, "notes": ["A learned potential took the relaxation's first steps, and DFT finished it. No distortion of lower symmetry was looked for, except any that an order of spins or orbitals brings, so the crystal may be unstable against one.", "The hull is built from a list of measured and predicted phases of these elements, in the same method. Most of those were relaxed by a learned potential and then loosely by DFT, which in a few left the potential's cell as it was.", "In our tests the cohesive energies of 22 transition metals missed by 0.4 eV per atom on average, and a compound carries its elements' errors in proportion.", "The states at the Fermi level are averaged over about 0.1 eV.", "A label such as Ag1 counts that element's sites, in the structure's order.", "The formation energy is relative to fcc Ag, diamond Si and trigonal Se.", "Our list of phases has no other structure of this formula, so none was compared."], "values": {"formation_energy_eV_per_atom": -0.226, "energy_above_hull_meV_per_atom": 54, "cohesive_energy_eV_per_atom": 3.37, "band_gap_eV": 0.0, "states_at_fermi_level_per_eV_per_atom": 0.96, "unenhanced_sommerfeld_coefficient_mJ_per_K2_per_mol_of_atoms": 2.26, "density_g_per_cm3": 5.63, "volume_Å3_per_atom": 24.61, "magnetic_order": "none", "dimensions_of_bonding": 3, "is_polar": false, "nearest_neighbours_Å": {"Si–Se": 2.28, "Ag–Se": 2.6}, "neighbours": {"Ag1": "4 Se at 2.63 Å [AgSe₄ tetrahedron, angles 105 to 120°]", "Ag2": "4 Se at 2.60 Å [AgSe₄ tetrahedron]", "Si": "4 Se at 2.28 Å [SiSe₄ tetrahedron]", "Se": "1 Si at 2.28 Å and 3 Ag (2 at 2.60 and 1 at 2.63 Å)"}, "lowest_mixture_of_other_formulas": [{"formula": "Ag8SiSe6", "space_group": "Pmn2_1", "share_of_atoms": 0.625, "formation_energy_eV_per_atom": -0.23, "structure_is_from": "Alexandria"}, {"formula": "SiSe2", "space_group": "P2_1/c", "share_of_atoms": 0.25, "formation_energy_eV_per_atom": -0.504, "structure_is_by_analogy": true}, {"formula": "AgSe2", "space_group": "Pa-3", "share_of_atoms": 0.125, "formation_energy_eV_per_atom": -0.088, "structure_is_by_analogy": true}], "energy_above_that_mixture_meV_per_atom": 54}, "structure": {"cell": {"a": 5.848, "c": 11.513}, "sites": [["Ag", "2a", 0, 0, 0], ["Ag", "4d", 0, 0.5, 0.25], ["Si", "2b", 0, 0, 0.5], ["Se", "8i", 0.2249, 0.2249, 0.3855]], "relaxed_in": "r²SCAN+rVV10", "before_relaxation": {"source": "a calculated one from the Alexandria database", "space_group": "I-42m", "cell": {"a": 5.931, "c": 11.745}, "sites": [["Ag", "2a", 0, 0, 0], ["Ag", "4d", 0, 0.5, 0.25], ["Si", "2b", 0, 0, 0.5], ["Se", "8i", 0.2246, 0.2246, 0.3858]]}}, "notes_on_the_results": {"notes": ["Through its 4 Se, each Ag shares corners with 8 Ag (Ag–Se–Ag 103 to 105°) and 4 Si. Through its 4 Se, Si shares corners with 12 Ag.", "The SiSe₂ in the mixture lies 15 meV per atom below a measured form, which is in space group Ibam (COD 2107125).", "The relaxed crystal is itself among the listed phases, one from Alexandria.", "No lower state came from starting with parallel or opposed spins."], "on_the_method": {"known_error": "On compounds with a large volume per atom in our tests, it missed measured formation enthalpies by 0.06 eV per atom and volumes by 1.7% on average. Its competing phases and elements may have used any of our builds. Put on one zero, their energies agreed within 0.13 meV per atom in nine of ten, but about one magnetic run in fifty ended in another state."}}, "run_times": {"relaxation_and_ground_state": ["The learned potential PET-MAD, first guess at the structure, which DFT may not use (8 atoms): 8 s on 4 vCPUs (AMD EPYC).", "r²SCAN+rVV10 single point, 9 runs (8 atoms): from 15 s (75 k-points, spin-polarised) to 44 s (200 k-points, spin-polarised, light settings) on 4 vCPUs (AMD EPYC), summing to 3.5 min.", "r²SCAN+rVV10 single point, 3 runs (16 atoms, spin-polarised, light settings): from 18 s (108 k-points) to 32 s (100 k-points) on 16 vCPUs (AMD EPYC), summing to 68 s.", "r²SCAN+rVV10 relaxation (8 atoms, 200 k-points, 5 steps): 14 s on 16 vCPUs (AMD EPYC).", "r²SCAN+rVV10 single point with band energies (8 atoms, 245 k-points, bands at 105 k-points): 13 s on 16 vCPUs (AMD EPYC).", "Together these used 40 vCPU-minutes."]}}